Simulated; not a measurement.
{"formula": "Ca2MnO3(PO4)", "space_group": "Cm", "property": "band gap", "method": {"name": "HSE06, without phonons or spin–orbit coupling", "program": "dft", "known_error": "In our tests on 44 magnetic insulators of 3d metals, HSE06 missed the measured gap, mostly an edge of absorption, by 0.7 eV on average, and was usually too wide."}, "notes": ["Whether the gap is direct is judged in the zone of the magnetic cell, which is twice as large as the crystal's primitive cell and folds its bands.", "Excitations within a partly filled d shell can absorb light far below this gap.", "The remaining notes are on the crystal's structure and ground state.", "r²SCAN+U can choose the wrong magnetic order, or give one to a crystal that really has none."], "values": {"band_gap_eV": 3.35, "gap_type": "indirect", "least_direct_gap_eV": 3.39, "sizes_of_the_largest_moments_within_atomic_spheres_μB": {"Mn": 1.51}}, "structure": {"cell": {"a": 6.995, "b": 9.161, "c": 4.756, "beta": 100.64}, "sites": [["Ca", "4b", 0, 0.1949, 0], ["Mn", "2a", 0.287, 0, 0.5837], ["P", "2a", 0.7269, 0, 0.4155], ["O", "2a", 0.1526, 0, 0.2586], ["O", "2a", 0.534, 0, 0.5433], ["O", "2a", 0.8879, 0, 0.6814], ["O", "4b", 0.2318, 0.3622, 0.2339], ["O", "4b", 0.2647, 0.1526, 0.7644]], "relaxed_in": "r²SCAN+U (U = 1.7 eV on Mn)", "starting_structure": "a calculated one from the Open Quantum Materials Database"}, "ground_state": {"method": "r²SCAN+U", "program": "dft", "energy_above_hull_meV_per_atom": 141, "band_gap_eV": 1.97, "magnetic_order": "antiferromagnetic"}, "run_times": {"this_property": ["HSE06 single point with band energies (22 atoms, 3×3×3 k-mesh, bands at 5 k-points, spin-polarised): 53 s on 16 vCPUs (AMD EPYC)."]}}